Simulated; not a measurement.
{"formula": "NaAcAu2P2", "space_group": "P-3m1", "property": "relaxed structure and formation energy", "method": {"name": "r²SCAN", "program": "dft", "known_error": "On compounds other than oxides and halides in our tests, it missed measured formation enthalpies by 0.06 eV per atom and volumes by 1.6% on average."}, "notes": ["A learned potential took the relaxation's first steps, and DFT finished it. No distortion of lower symmetry was looked for, except any that an order of spins or orbitals brings, so the crystal may be unstable against one.", "The values with spin–orbit coupling rest on a further run, with no atom moved. All the others leave it out.", "The hull is built from a list of measured and predicted phases of these elements, in the same method. Most of those were relaxed by a learned potential and then loosely by DFT, which in a few left the potential's cell as it was.", "In our tests the cohesive energies of 22 transition metals missed by 0.4 eV per atom on average, and a compound carries its elements' errors in proportion.", "The states at the Fermi level are averaged over about 0.1 eV.", "The formation energy is relative to bcc Na, fcc Ac, fcc Au and black P (measured enthalpies usually start from red P or else from white P, which lies higher).", "Our list of phases has no other structure of this formula, so none was compared.", "Actinium has no stable isotope, so this crystal is radioactive."], "values": {"formation_energy_eV_per_atom": -0.854, "energy_above_hull_meV_per_atom": 0, "cohesive_energy_eV_per_atom": 3.89, "band_gap_eV": 0.0, "states_at_fermi_level_per_eV_per_atom": 0.07, "unenhanced_sommerfeld_coefficient_mJ_per_K2_per_mol_of_atoms": 0.17, "density_g_per_cm3": 8.8, "volume_Å3_per_atom": 22.21, "magnetic_order": "none", "formation_energy_with_spin_orbit_eV_per_atom": -0.859, "band_gap_with_spin_orbit_eV": 0.0, "states_at_fermi_level_with_spin_orbit_per_eV_per_atom": 0.08, "dimensions_of_bonding": 3, "is_polar": false, "nearest_neighbours_Å": {"Au–P": 2.51, "Na–Au": 3.13, "Ac–P": 3.2}, "neighbours": {"Na": "6 Au at 3.13 Å and 6 P at 3.26 Å [NaP₆ octahedron, angles 83 to 97°]", "Ac": "6 P at 3.20 Å and 6 Au at 3.33 Å [AcP₆ octahedron, angles 85 to 95°]", "Au": "3 P at 2.51 Å, 3 Na at 3.13 Å and 3 Ac at 3.33 Å [AuP₃ trigonal plane]", "P": "3 Au at 2.51 Å, 3 Ac at 3.20 Å and 3 Na at 3.26 Å"}, "lowest_mixture_of_other_formulas": [{"formula": "NaAu2P", "space_group": "I4_1/amd", "share_of_atoms": 0.667, "formation_energy_eV_per_atom": -0.388, "structure_is_from": "our own calculations"}, {"formula": "AcP", "space_group": "Fm-3m", "share_of_atoms": 0.333, "formation_energy_eV_per_atom": -1.75, "structure_is_by_analogy": true}], "energy_above_that_mixture_meV_per_atom": -12}, "structure": {"cell": {"a": 4.342, "c": 8.162}, "sites": [["Na", "1a", 0, 0, 0], ["Ac", "1b", 0, 0, 0.5], ["Au", "2d", "1/3", "2/3", 0.2306], ["P", "2d", "1/3", "2/3", 0.7446]], "relaxed_in": "r²SCAN", "before_relaxation": {"source": "a calculated one from the Alexandria database", "space_group": "P-3m1", "cell": {"a": 4.365, "c": 8.242}, "sites": [["Na", "1a", 0, 0, 0], ["Ac", "1b", 0, 0, 0.5], ["Au", "2d", "1/3", "2/3", 0.2332], ["P", "2d", "1/3", "2/3", 0.7402]]}}, "notes_on_the_results": {"notes": ["Through its 6 P, Na shares faces with 2 Ac, edges with 6 Na and 6 Au, and corners with 12 Ac and 6 Au. Through its 6 P, Ac shares faces with 2 Na, edges with 6 Ac and 6 Au, and corners with 12 Na and 6 Au. Through its 3 P, Au shares edges with 3 Na and 3 Ac, and corners with 3 Na, 3 Ac and 6 Au (Au–P–Au 119°).", "The relaxed crystal is itself among the listed phases, one from Alexandria.", "No lower state came from starting with parallel spins.", "It has no gap, as the valence and conduction bands overlap, by at least 0.45 eV.", "With spin–orbit coupling it has no gap, as the valence and conduction bands overlap by at least 0.35 eV. Without it there is none, as they overlap by at least 0.45 eV. The two overlaps come from different k-points, so a change in them needn't all be the coupling's."]}, "run_times": {"relaxation_and_ground_state": ["The learned potential PET-MAD, first guess at the structure, which DFT may not use (6 atoms): 22 s on 4 vCPUs (Intel Xeon).", "r²SCAN single point, 5 runs (6 atoms): from 10 s (288 k-points, light settings) to 35 s (288 k-points, spin-polarised, light settings) on 4 vCPUs (Intel Xeon), summing to 1.9 min.", "r²SCAN relaxation (6 atoms, 375 k-points, 5 steps): 59 s on 4 vCPUs (Intel Xeon).", "r²SCAN single point with band energies, 3 runs (6 atoms, 405 k-points): from 14 s (bands at 12 k-points) to 35 s (bands at 208 k-points) on 4 vCPUs (Intel Xeon), summing to 69 s.", "r²SCAN single point with band energies (6 atoms, 405 k-points, bands at 717 k-points): 9 s on 16 vCPUs (AMD EPYC).", "r²SCAN single point with density of states (6 atoms, 196 k-points, 1,568-point k-mesh for the density of states): 24 s on 4 vCPUs (Intel Xeon).", "r²SCAN+SOC single point with density of states (6 atoms, 196 k-points, 1,568-point k-mesh for the density of states): 47 s on 16 vCPUs (Intel Xeon).", "r²SCAN+SOC single point with band energies (6 atoms, 196 k-points, bands at 9 k-points): 54 s on 4 vCPUs (Intel Xeon).", "Together these used 38 vCPU-minutes."]}}